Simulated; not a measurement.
{"formula": "TbBrCl2", "space_group": "C2/m", "property": "effective masses", "method": {"name": "r²SCAN+rVV10 without spin–orbit coupling or phonons, as the bare bands' conductivity masses, averaged over each edge's carriers at 300 K", "program": "Our DFT code and BoltzTraP2 26.3.1", "known_error": "We have no test with 4f electrons in the core, and in our tests against HSE06 with spin–orbit coupling, r²SCAN's mean masses were 8% off for the electrons of 12 semiconductors and 13% off for the holes of nine, which were mostly too light."}, "notes": ["The layers lie in the ab plane.", "A carrier's mass is the harmonic mean over directions.", "The distance to the next band is the least at one k-point, among the states within 0.1 eV of the edge.", "Real 4f levels, which are left out, can lie within the gap, and then take the place of a band edge.", "Coordinates of k are in the reciprocal axes of the conventional cell.", "The remaining notes are on the crystal's structure and ground state.", "Tb is calculated as trivalent, with its 4f electrons held in the core, so their moment and levels are left out. Its PAW file is pslibrary's, regenerated with an added f projector that was set by agreement with VASP.", "The gap in r²SCAN+rVV10 is usually too narrow, but the 4f levels that are left out, above all Pr's and Tb's, can really lie inside a wide gap, and make the real one narrower still."], "caution": "The crystal's structure or ground state is in some doubt; see the notes after the results.", "structure": {"cell": {"a": 6.846, "b": 12.274, "c": 6.404, "beta": 109.62}, "sites": [["Tb", "4g", 0, 0.1672, 0], ["Br", "4i", 0.2328, 0, 0.2678], ["Cl", "8j", 0.2447, 0.1829, 0.7565]], "relaxed_in": "r²SCAN+rVV10", "starting_structure": "a calculated one, made by putting other elements into a structure from the Materials Project or the Crystallography Open Database and relaxing it with the learned potential PET-OMat"}, "values": {"electron_mass_mₑ": 1.1, "electron_masses_by_direction_mₑ": {"along b": 0.8, "at 2° from [101]": 0.82, "at 6° from [10−1]": 2.8}, "electron_mass_within_layers_mₑ": 1.0, "electron_density_of_states_mass_mₑ": 1.2, "effective_density_of_conduction_states_at_300_K_per_cm3": 3.1e+19, "conduction_bottom_at": "zone-boundary point k = (0, 1, 0)", "distance_to_the_next_conduction_band_eV": 0.37, "hole_mass_mₑ": 1.5, "hole_masses_by_direction_mₑ": {"at 4° from [101]": 0.7, "along b": 2.7, "along [10−1]": 5.2}, "hole_mass_within_layers_mₑ": 2.1, "hole_density_of_states_mass_mₑ": 1.9, "effective_density_of_valence_states_at_300_K_per_cm3": 6.6e+19, "valence_top_at": "Γ", "distance_to_the_next_valence_band_eV": 0.09}, "ground_state": {"method": "r²SCAN+rVV10", "program": "our DFT code", "energy_above_hull_meV_per_atom": 38, "magnetic_order_without_4f_moments": "none"}, "notes_on_the_results": {"notes": ["The remaining notes are on the crystal's structure and ground state.", "Another structure of this formula, one built by analogy with a form of PrBrCl₂, in space group Pm, lies 23 meV per atom below the crystal."]}, "run_times": {"this_property": ["Our DFT code, r²SCAN+rVV10 single point with band energies, 5 runs (8 atoms, 36 k-points): from 7 s (bands at 76 k-points) to 15 s (bands at 293 k-points) on 16 vCPUs (Intel Xeon), summing to 54 s.", "BoltzTraP2, band interpolation and Boltzmann transport (8 atoms, 6 bands, 544 irreducible k-points): 13 s on 4 vCPUs (Intel Xeon).", "Together these used 15 vCPU-minutes."]}}